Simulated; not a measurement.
{"step": "Ru(PhEt)(chd)* → Ru(chd)* + PhEt*", "covered_by": "O*, 10 in the cell, or 5.9 a nm²", "abbreviations": {"PhEt": "ethylbenzene, C8H10", "chd": "1,3-cyclohexadiene, C6H8"}, "face": "Ru(10-15)", "about": "Part of a network of reactions for the thermal atomic layer deposition of Ru on itself. The slab was cut from the crystal at rev-vdW-DF2's lattice (a = 2.711, c = 4.276 Å), and is 7.2 Å thick, with its lowest 50% of atoms held. It has narrow (0001) terraces, between steps of both close-packed sorts. In rev-vdW-DF2's tests of this slab with Cl, CO and an adatom, a finer k-mesh than the energies' moved an energy of adsorption by up to 0.01 eV (0.6%), a wider cell (where the site was the same) by 0.01 eV (0.6%), and more held layers by 0.13 eV (7.0%), where the percentages are of those energies' mean size.", "method": "Plane-wave PAW DFT in our DFT code. rev-vdW-DF2 made the structures and vibrations, from starts that learned potentials proposed, and r²SCAN+rVV10, optB88-vdW and RPBE are single points on those structures. optB88-vdW is close kin to rev-vdW-DF2, so their agreement shows little. RPBE has no dispersion, so it binds large fragments too weakly, to the slab and to each other. A star marks what is adsorbed. Energies are electronic, with no zero-point energy unless they say so. PET-MAD ran with D3 dispersion. The slab is Ru100, with its lowest 50 atoms held, in a cell of 1.69 nm² by 25 Å, with a dipole correction. Its k-mesh is 2×2 shifted for structures and 2×2 shifted for energies, which are extrapolated from a Gaussian smearing of 0.2 eV. Each energy had a search for lower electronic states. rev-vdW-DF2's also tested for a magnet, and the other methods have spin only where it found one. In a bond or a structure the slab's atoms are marked (s) and the layer's (l), and z is from the slab's highest atom under the layer alone. Atoms count as bonded within 1.22 times the sum of their covalent radii plus 0.1 Å, and hollows of different stacking aren't told apart. Wavenumbers are with the slab held still, so by the reduced mass the stretch of a bond to one of its atoms is too low, by up to about half where that atom is much the lighter. The layer is held still too, so the stretch of a heavy atom's bond to one of its light atoms can be several times too low. The layer's copies are spectators, and whatever the equation names is added to them. Every structure has that same count, which stay whole on the slab but are arranged anew, and its energy is taken against the layer alone, as its own search arranged it, which needn't be the lowest way. What is added can squeeze the spectators into the rest of a small cell, which can cost more than on a wide face at this coverage. Only a metal atom that is added, bare or in a complex, may bond to spectators, and not if one of its ligands is their like. Any other bond to one counts as another species, and so as another step. Whether such a layer would form, or last at a process's temperature, isn't tested here. Each reactant and product is at its lowest found, in a cell of its own with the whole layer. But Ru(PhEt)(chd)* was sought by landing the free molecule, so a lower form may lie behind a barrier. A path may pass through such a form, and the values still count from the given one.", "the_layer_alone_in_rev-vdW-DF2": {"copies_by_their_bonds": {"O to 3 Ru": 8, "O to 2 Ru": 2}}, "search": "The learned potential PET-MAD began 32 scans, tried tops in 96 further arrangements of the spectators, and refined the lowest. DFT tried 4 of its lowest paths, and a lower one may exist. Moves between sites, of the spectators too, are taken to be faster than the step.", "known_errors": ["Against 15 barriers of small molecules on Ru, Rh, Ir and NiAl, derived from measurements (three are those of functionals that match molecular beams, one of them RPBE), the mean absolute error was 0.41 eV (46% of the mean size) in rev-vdW-DF2, 0.50 (55%) in r²SCAN+rVV10, 0.35 (39%) in optB88-vdW and 0.16 (18%) in RPBE. On average rev-vdW-DF2 put the 7 from the gas 0.56 eV (77%) too low, the 5 splittings on the surface 0.29 eV (31%) too low and the 3 recombinations 0.28 eV (22%) too high. In rev-vdW-DF2, 29 differences between them of over 0.2 eV (0.87 on average) were 58% off, and 86% had the right sign. So rev-vdW-DF2 missed our pass mark (0.2 eV and 25%, with differences under 50% off and 85% right in sign). RPBE met it. Trends between faces are barely tested. No measured case had a halogen, a precursor or a large ligand, or was on Mo or a silicide.", "In all 26 whole reactions that were checked against tabulated enthalpies (of metal halides, carbonyls and RuO₄), all four methods put the way from the gaseous precursor to the film too far uphill, by a mean 1.6 to 1.9 eV a molecule (47% to 57% of the mean size). Their spread doesn't show this error, and how it's shared among the steps is unknown.", "That check is of clean faces. Among spectators only two values were checked, water's binding among O on Ru and CO's barrier to burning among O on Rh (with 0.44 of a layer, against the measured 0.5), and the mean absolute error was 0.18 eV (20% of the mean size) in rev-vdW-DF2, 0.33 (37%) in r²SCAN+rVV10, 0.18 (21%) in optB88-vdW and 0.27 (30%) in RPBE. These are too few for a pass.", "A lower arrangement may exist. A fragment that is no step's reactant has seldom had such a start.", "Of 161 random states and tops on covered faces, a search twice as long from another seed found one lower by over 0.1 eV for 29 (18%), by 1.12 eV at most, and only a higher one for 25. It found one for 1 of the 2 that had none.", "In 14 random cases with no spin in the narrower cells, VASP's r²SCAN+rVV10 gave the saddles' heights over their two ends within 0.008 eV of this program's on average (1.0% of their mean size), and 0.04 eV at worst."], "outcome": "The top is a saddle that was converged on DFT's forces, with a negative curvature along its mode. DFT relaxations from its two sides gave the structures before and after it. Those could stop at 0.05 eV/Å, so either may be a shelf and no true minimum. The Ru–C distance is already 2.58 Å in the minimum before this saddle, as such a bond is stretched in the reactant too.", "top_above_the_reactants_eV": {"covered": {"rev-vdW-DF2": -0.02, "r²SCAN+rVV10": 0.1, "optB88-vdW": -0.09, "RPBE": -0.34, "range": "0.44 eV, 320% of their mean size (0.19 eV without RPBE)"}, "clean": {"rev-vdW-DF2": 0.14, "r²SCAN+rVV10": 0.16, "optB88-vdW": 0.07, "RPBE": 0.07}}, "top_above_the_free_molecule_eV": {"covered": {"rev-vdW-DF2": -3.31, "r²SCAN+rVV10": -3.71, "optB88-vdW": -3.43, "RPBE": -0.09, "range": "3.62 eV, 137% of their mean size (0.40 eV without RPBE)", "signs": "agree"}, "clean": {"rev-vdW-DF2": -5.4, "r²SCAN+rVV10": -6.05, "optB88-vdW": -5.3, "RPBE": -2.34}}, "rise_of_the_top_from_the_clean_face_eV": {"rev-vdW-DF2": 2.1, "r²SCAN+rVV10": 2.35, "optB88-vdW": 1.87, "RPBE": 2.25, "range": "0.48 eV, 22% of their mean size (0.48 eV without RPBE)", "signs": "agree"}, "entrance": "PET-MAD pressed the molecule through the layer onto the slab and lifted it off in several ways, and DFT relaxed only the highest point of the lowest one or two, with the height of its centre held and springs that keep its bonds from stretching far, which can raise it. A point whose layer then moved by over 0.8 Å is passed over, so the easiest way in may be lower. It lay 2.7 Å from the slab, and at -0.81 eV against the free molecule in rev-vdW-DF2. So no clear barrier over the gas was seen, but the potential may hide one further in.", "rates": {"about": "By transition-state theory, at kT/h over the highest in free energy of the top and the two sides, with no tunnelling, diffusion or count of equivalent paths. Where two fragments meet, a constant is per site, and is to be multiplied by both coverages. The adsorbate's atoms vibrate harmonically on a rigid slab, with imaginary modes and those under 50 cm⁻¹ raised to that, which understates the entropy of what is loosely bound. They leave out the layer's own vibrations and the entropy of its arrangements. The products apart have no energy here, so no rise to them is counted.", "°C": [200, 300, 400], "forward": {"rev-vdW-DF2_zero_point_change_to_the_top_eV": -0.02, "rev-vdW-DF2_prefactor_over_the_top_at_300_°C_per_s": "1.7e+13", "log10_rate_constant_per_s": {"rev-vdW-DF2": [13.0, 13.1, 13.1], "r²SCAN+rVV10": [12.3, 12.5, 12.7], "optB88-vdW": [13.0, 13.1, 13.1], "RPBE": [13.0, 13.1, 13.1], "range": [0.7, 0.6, 0.4], "range_without_RPBE": [0.7, 0.6, 0.4]}}, "from_the_gas": {"about": "Of an ideal gas that is trapped at every collision, and then either leaves or takes this step, on 15 sites a nm². It assumes a free way to where the path begins, which may be a ready hole in the layer, so the real chance may be orders of magnitude lower.", "collisions_per_site_and_s_at_10_Pa": [4800.0, 4300.0, 4000.0], "log10_chance_per_collision_if_the_way_in_is_free": {"rev-vdW-DF2": [0.0, 0.0, 0.0], "r²SCAN+rVV10": [0.0, 0.0, 0.0], "optB88-vdW": [0.0, 0.0, 0.0], "RPBE": [-9.1, -8.5, -8.1], "range": [9.1, 8.5, 8.1], "range_without_RPBE": [0.0, 0.0, 0.0]}}}, "in_rev-vdW-DF2": {"apart": {"Ru(PhEt)(chd)*": "Ru to 5 Ru; C to 1 Ru (×7); C to 2 Ru"}, "along_the_path": {"before": {"eV_against_the_top_on_the_structures_mesh": -0.1, "parting_Ru1–C16_Å": 2.58, "bonded": "Ru to 5 Ru; C to 1 Ru (×8)"}, "top": {"eV_against_the_top_on_the_structures_mesh": 0.0, "parting_Ru1–C16_Å": 3.04, "bonded": "Ru to 5 Ru; C to 1 Ru (×7)"}, "after": {"eV_against_the_top_on_the_structures_mesh": -0.08, "parting_Ru1–C16_Å": 3.48, "bonded": "Ru to 5 Ru; C to 1 Ru (×6)"}}, "at_the_top": {"bonds_to_the_slab_Å": {"Ru1–Ru(s)": [2.5, 2.52, 2.59, 2.6, 2.76], "C9–Ru(s)": [2.27], "C12–Ru(s)": [2.25], "C14–Ru(s)": [2.17], "C16–Ru(s)": [2.43], "C18–Ru(s)": [2.21], "C20–Ru(s)": [2.2], "C32–Ru(s)": [2.31]}, "own_bonds_Å": {"C2–C6": 1.53, "C6–C9": 1.51, "C9–C10": 1.43, "C10–C12": 1.43, "C12–C14": 1.43, "C14–C16": 1.45, "C9–C18": 1.43, "C16–C18": 1.45, "Ru1–C22": 2.34, "C20–C22": 1.46, "Ru1–C24": 2.15, "C22–C24": 1.43, "C24–C26": 1.52, "C26–C29": 1.54, "C20–C32": 1.43, "C29–C32": 1.52}, "bader_charge_e": -0.13, "bader_charges_e": {"Ru1": 0.2, "C2": 0.02, "C6": 0.06, "C9": -0.08, "C10": -0.04, "C12": -0.1, "C14": -0.11, "C16": -0.14, "C18": -0.11, "C20": -0.11, "C22": -0.14, "C24": -0.14, "C26": 0.05, "C29": 0.03, "C32": -0.15}, "work_function_eV": {"the_layer_alone": 5.87, "with_it": 4.53}, "wavenumbers_cm-1": "63i 52 75 79 84 102 106 128 147 157 168 181 187 222 233 245 247 302 329 338 380 391 412 476 502 514 529 533 556 615 703 716 751 764 769 785 808 814 827 865 874 882 892 896 910 933 965 971 987 988 1002 1045 1050 1054 1072 1099 1120 1132 1155 1169 1209 1239 1262 1280 1292 1295 1310 1328 1350 1351 1365 1377 1381 1399 1420 1431 1434 1435 1436 1446 1457 2674 2886 2894 2929 2931 2955 2971 2971 2990 2996 3012 3014 3035 3058 3062 3072 3082 3110", "to_the_nearest_spectators_Å": ["H30–O(l) 2.17", "H8–O(l) 2.46", "H23–O(l) 2.47"], "structure_Å": "Ru1 0.00 0.00 0.59; C2 -4.56 -5.86 2.69; H3 -4.36 -6.79 3.24; H4 -5.56 -5.51 2.97; H5 -4.58 -6.10 1.61; C6 -3.47 -4.83 2.99; H7 -3.50 -4.59 4.07; H8 -2.48 -5.27 2.81; C9 -3.58 -3.52 2.25; C10 -4.83 -2.85 2.12; H11 -5.74 -3.43 2.22; C12 -4.94 -1.43 2.12; H13 -5.88 -0.97 2.44; C14 -3.77 -0.63 1.91; H15 -3.74 0.42 2.20; C16 -2.54 -1.34 1.61; H17 -1.61 -0.74 1.76; C18 -2.41 -2.75 1.92; H19 -1.42 -3.15 2.15; C20 1.73 2.16 1.93; H21 2.75 2.55 1.95; C22 1.53 0.74 2.20; H23 2.42 0.12 2.35; C24 0.27 0.28 2.71; H25 0.28 -0.70 3.19; C26 -0.64 1.32 3.35; H27 -0.23 1.53 4.35; H28 -1.65 0.92 3.50; C29 -0.72 2.64 2.56; H30 -1.50 2.57 1.78; H31 -1.05 3.45 3.23; C32 0.62 3.05 1.95; H33 0.89 4.11 2.07; Ru(s) -0.83 1.06 -1.63; Ru(s) 0.51 -1.32 -1.59; Ru(s) -2.12 -1.13 -0.78; Ru(s) 1.02 2.19 -0.15; Ru(s) 2.38 -0.21 -0.15; Ru(s) -3.26 -3.43 0.01; Ru(s) -4.64 -0.92 -0.06; O(l) -3.00 2.87 0.24; O(l) -1.55 -6.95 1.27; O(l) 4.04 -0.80 0.73"}}, "notes": ["On the clean face, the Ru–C distance is already 2.58 Å in the minimum before the saddle, which is past what counts as a bond. ", "Where a top lies below the reactants or the products, the barrier is only the rise to the higher of those.", "In RPBE the reactant lies above the free molecule at this structure, so barriers and rates from that state mean little there."], "doubts": ["Some of these results are doubtful; see the notes after them."], "notes_on_the_results": {"doubts": ["Ru(PhEt)(chd)* is 0.27 eV higher in rev-vdW-DF2 in the lowest pose found with no bond past the usual limit.", "Ru(PhEt)(chd)* on the clean face is 0.23 eV higher in rev-vdW-DF2 in the lowest pose found with no bond past the usual limit.", "Ru(PhEt)(chd)* on the clean face has a ring that lies on the slab, and holds its Ru by only one carbon, so it's well on the way to splitting.", "In rev-vdW-DF2 1 of 3 starts of Ru(PhEt)(chd)* on the clean face didn't stay as they were. The lowest of those became Ru(PhEt)* + chd*, 0.43 eV above the given state, which may be short-lived."]}, "run_times": ["a search for a fragment's layers with the learned potential PET-MAD (140 atoms): 4,876 s on 16 vCPUs (AMD EPYC).", "anneals by molecular dynamics, and relaxations with a learned potential, and not DFT (110 atoms): 48 s on one shared H100.", "relaxations with a learned potential, and not DFT (110 atoms): 1 s on one shared H100.", "rev-vdW-DF2 relaxation of a slab in our DFT code, 5 runs (110 atoms): 116 to 196 s each on 16 vCPUs (AMD EPYC).", "rev-vdW-DF2 single point on a slab in our DFT code, with a search for lower electronic states, 4 runs (110 to 143 atoms): 81 to 1,324 s each on 16 vCPUs (AMD EPYC, Intel Xeon).", "a search for a fragment's poses with the learned potential PET-MAD (133 atoms): 1,886 s on 16 vCPUs (AMD EPYC).", "a search for a step's saddles with the learned potential PET-MAD, 2 runs (133 to 143 atoms): 1,366 to 2,762 s each on 16 vCPUs (AMD EPYC, Intel Xeon).", "a search for a fragment's poses among spectators with the learned potential PET-MAD (143 atoms): 2,244 s on 16 vCPUs (AMD EPYC).", "rev-vdW-DF2 search for a saddle and its ends in our DFT code, with the learned potential PET-MAD choosing the steps, 3 runs (143 atoms): 552 to 4,196 s each on 16 vCPUs (AMD EPYC, Intel Xeon).", "r²SCAN+rVV10 single point on a slab in our DFT code, with a search for lower electronic states, 2 runs (110 to 143 atoms): 334 to 335 s each on 16 vCPUs (AMD EPYC).", "optB88-vdW single point on a slab in our DFT code, with a search for lower electronic states, 2 runs (110 to 143 atoms): 96 to 241 s each on 16 vCPUs (AMD EPYC, Intel Xeon).", "RPBE single point on a slab in our DFT code, with a search for lower electronic states, 2 runs (110 to 143 atoms): 61 s each on 16 vCPUs (AMD EPYC).", "rev-vdW-DF2 relaxation of a held top in our DFT code, with the learned potential PET-MAD choosing the steps (143 atoms): 337 s on 16 vCPUs (Intel Xeon).", "rev-vdW-DF2 force constants of an adsorbate by finite differences in our DFT code, 6 runs (143 atoms): 1,556 to 5,495 s each on 16 vCPUs (AMD EPYC, Intel Xeon)."]}